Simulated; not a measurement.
{"title": "Ligand exchange on a hydrogen-ended face, on Si(100)-(2×1), with one H on each dimer atom: Mo(NtBu)₂(NMe₂)₂ binds at Si–H and loses NMe₂ as HNMe₂", "sort": "ligand exchange on a hydrogen-ended face", "process": "Steps of this sort occur in a precursor's half-cycle of atomic layer deposition. These molecules and this surface are one of many combinations that were calculated for comparison, and need not be a working process.", "equation": "Si–H* + Mo(NtBu)₂(NMe₂)₂ → Si–Mo(NtBu)₂(NMe₂)* + HNMe₂", "notation": "A star marks what is bound to the surface. NtBu is tert-butylimido and NMe₂ is dimethylamido.", "surface": "Si(100)-(2×1), with one H on each dimer atom", "molecules": ["Mo(NtBu)₂(NMe₂)₂, bis(tert-butylimido)bis(dimethylamido)molybdenum", "HNMe₂, dimethylamine"], "series": [{"series": "on several surfaces: Mo(NtBu)₂(NMe₂)₂ binds at X–H and loses NMe₂ as HNMe₂", "what_changes": "the surface", "here": "Si(100)-(2×1), with one H on each dimer atom"}, {"series": "on Si(100)-(2×1), with one H on each dimer atom: M(NtBu)₂(NMe₂)₂ binds at Si–H and loses NMe₂ as HNMe₂", "what_changes": "the central atom M", "here": "Mo"}], "method": {"slab": "The slab was cut from the bulk crystal, with 7 atomic layers and an H-capped back. The lowest 2 layers and their H are held. The cell has r²SCAN+rVV10's own lattice constants. This is the flat monohydride, whereas a wafer that was last cleaned in HF is rougher and richer in H. For this record DFT relaxed all but the 32 held atoms of the slab's 80 (Si₅₆H₂₄), in a periodic cell of 10.87 by 10.87 Å at 90° (1.18 nm²) that is 32.5 Å high.", "dft": "Plane-wave PAW DFT in our DFT code, with a cutoff of 510 eV (around which the plane waves fade out), a 2×2 mesh of k-points shifted from Γ by 0.5 and 0.5 of a step, Gaussian smearing of 0.01 eV and a dipole correction. Each gas is one molecule in a box, at the same cutoff. Structures were converged on r²SCAN+rVV10's own forces, to 0.03 eV/Å unless a doubt says otherwise, by our optimiser, in which a learned potential only chooses the next point. Each energy is then a single point with a search for lower electronic states, magnetic ones included. The values in HSE06-D3(BJ), rev-vdW-DF2, RPBE and ωB97M-V are such single points on r²SCAN+rVV10's structures, and not those methods' own minima or saddles. RPBE has no dispersion term, so can put a state that dispersion binds, as it does a large adsorbed molecule, far too high.", "search": "Paths were searched with the potential PET-MAD (PET-MAD-S 1.6, learned from r²SCAN without spin), with D3(BJ) added. From 2 choices of reacting atoms it relaxed 336 poses with the bonds half made, tried to climb from 48 of them to saddles, and drove the bonds from 30 other starts, and found 21 paths, repeats included. A second learned potential made 168 further searches for saddles and relaxed 200 poses of the adsorbed gas. 5 of the lowest paths were then tried in DFT. A path, or another reaction altogether, may exist.", "warnings": "The optimiser's points go through the program's interface for dynamics, which can warn of a trajectory's energy whenever the search jumps to an unrelated structure. A real change of electronic state at a given structure shows against its single point, and is then listed as a doubt."}, "known_errors": ["This sort of step hasn't been checked against measurements. Where 17 of our saddles' energies from the gas were set against experiments, mostly for small molecules on silicon and metals, r²SCAN+rVV10 was off by 0.38 eV on average (70% of their mean size), and too low in 16. On the same structures the error was 0.30 eV (55%) in rev-vdW-DF2, 0.28 eV (51%) in RPBE.", "In 97 random steps of this kind, searched with one potential, a second search with twice the tries found a path more than 0.1 eV lower, or one with no barrier, in 16, where barriers averaged 0.9 eV. Three slower ones hadn't ended, and neither search can find a mechanism that wasn't among its routes.", "On our structures, mostly of non-metals, VASP's single points repeated 133 of r²SCAN+rVV10's barriers to 0.008 eV on average (1% of their mean size), and 159 reaction energies to 0.012 eV (1%). A finer k-mesh moved such values by under 0.01 eV on average (under 1%), and by 0.17 eV at most.", "Energies are electronic ones, extrapolated to no smearing, with no zero-point, thermal or entropy terms and no spin–orbit coupling. They hold for this slab and coverage, and the slab's size wasn't varied for this case."], "reacting_bonds": {"where_the_product's_search_began": "at a SiH bonded to three Si, with that group's own hydrogen", "bonds_to_form": ["H79–N111", "Mo81–Si55"], "bonds_to_break": ["Si55–H79"], "bonds_free_to_break_or_stay": ["Mo81–N111"]}, "outcome": "No path for this step was found, so the barrier is unknown. One search ended thus: “The search hadn't ended after 540 DFT calculations.” The product is the lowest that a separate search with the potential found, relaxed by DFT.", "values": [{"quantity": "barrier", "definition": "No path was found.", "eV": null}, {"quantity": "adsorption energy", "definition": "The energy of the adsorbed complex less that of the reactants apart. It's negative where the gas binds, before it reacts. Only places near the reacting sites were searched.", "eV": {"r²SCAN+rVV10": -0.74, "HSE06-D3(BJ)": -0.92, "rev-vdW-DF2": -0.7, "RPBE": 0.63, "ωB97M-V": -0.9}, "agreement": "The slab's 4 methods with dispersion agree on the sign, and span 0.22 eV, or 30% of r²SCAN+rVV10's value. RPBE, without dispersion, has the opposite sign to r²SCAN+rVV10."}, {"quantity": "reaction energy", "definition": "The energy of the products apart less that of the reactants apart. It's negative where the step releases energy.", "eV": {"r²SCAN+rVV10": -0.46, "HSE06-D3(BJ)": -0.85, "rev-vdW-DF2": -0.46, "RPBE": 0.44, "ωB97M-V": -0.68}, "agreement": "The slab's 4 methods with dispersion agree on the sign, and span 0.39 eV, or 85% of r²SCAN+rVV10's value. RPBE, without dispersion, has the opposite sign to r²SCAN+rVV10."}], "states": {"about": "All of these are r²SCAN+rVV10's, unless a key names another method. An atom's number is its place in the cell, and a bonded neighbour is any atom within about 1.3 times the sum of the covalent radii, which at a saddle can be a mere contact. Energies count from the surface before the step, with any arriving gas far away. Stiff vibrations are the harmonic ones above 1300 cm⁻¹, of the atoms around the reacting bonds alone. Bader's charges are left out where their basins were doubtful, and on a slab with covalent bonds between like atoms, where their signs can mislead. Löwdin's are on another scale, and are too positive by the electrons that their orbitals miss, as their mean shows. A slab's gap and edges are those of the whole thin slab at its k-points, surface states and underside included, so they aren't the material's own. Those points omit Γ, so they can overstate even the slab's gap, and serve only to compare states. Where a molecule has no bound empty level, its LUMO is a state of its box. The dipole is the whole cell's, and is positive where its positive end is on top.", "in_order": [{"state": "the surface before the step", "is": "a minimum", "lengths_Å": {"Si55–H79": 1.49}, "stiff_vibrations_per_cm": [2154, 2161], "bonded_neighbours_Å": {"Si55": "H79 1.49, Si42 2.36, Si47 2.36, Si54 2.41", "H79": "Si55 1.49"}, "loewdin_charges_e": {"Si55": 0.15, "H79": -0.04, "mean of all atoms": 0.04}, "gap_eV": {"r²SCAN+rVV10": 1.69, "HSE06-D3(BJ)": 2.12}, "band_edges_from_the_vacuum_eV": {"r²SCAN+rVV10": {"highest_filled": -5.24, "lowest_empty": -3.56}, "HSE06-D3(BJ)": {"highest_filled": -5.49, "lowest_empty": -3.37}}, "dipole_e_Å": 0.04}, {"state": "the arriving gas", "is": "a molecule of MoC₁₂H₃₀N₄", "lengths_Å": {"Mo81–N111": 1.97}, "bonded_neighbours_Å": {"Mo81": "N86 1.76, N100 1.76, N111 1.97, N120 1.97", "N111": "C112 1.45, C110 1.45, Mo81 1.97"}, "loewdin_charges_e": {"Mo81": 1.36, "N111": -0.41, "mean of all atoms": 0.04}, "homo_lumo_gap_eV": {"r²SCAN+rVV10": 3.37, "HSE06-D3(BJ)": 4.25}}, {"state": "the adsorbed complex", "is": "a minimum off the path, the lowest that was found with the gas whole, which may lie at another site", "energy_eV": -0.74, "lengths_Å": {"Mo81–N111": 1.97, "H123–Si47": 3.19, "H116–Si42": 3.2}, "bonded_neighbours_Å": {"Si42": "Si38 2.35, Si50 2.36, Si55 2.36, Si39 2.38", "Si47": "Si35 2.35, Si56 2.36, Si55 2.36, Si40 2.38", "Mo81": "N86 1.76, N100 1.76, N111 1.97, N120 1.97", "N111": "C112 1.44, C110 1.45, Mo81 1.97", "H116": "C112 1.10", "H123": "C119 1.10"}, "loewdin_charges_e": {"Si42": 0.01, "Si47": 0.01, "Mo81": 1.36, "N111": -0.4, "H116": 0.15, "H123": 0.15, "mean of all atoms": 0.04}, "gap_eV": {"r²SCAN+rVV10": 1.27, "HSE06-D3(BJ)": 1.95}, "dipole_e_Å": 0.15}, {"state": "the surface after the step", "is": "a minimum", "lengths_Å": {"Mo81–Si55": 2.62}, "stiff_vibrations_per_cm": [2188], "bonded_neighbours_Å": {"Si55": "Si47 2.37, Si42 2.39, Si54 2.42, Mo81 2.62", "Mo81": "N86 1.75, N100 1.76, N120 1.95, Si55 2.62"}, "loewdin_charges_e": {"Si55": -0.18, "Mo81": 1.17, "mean of all atoms": 0.04}, "gap_eV": {"r²SCAN+rVV10": 1.69, "HSE06-D3(BJ)": 2.12}, "band_edges_from_the_vacuum_eV": {"r²SCAN+rVV10": {"highest_filled": -4.35, "lowest_empty": -2.67}, "HSE06-D3(BJ)": {"highest_filled": -4.61, "lowest_empty": -2.49}}, "dipole_e_Å": 0.62}, {"state": "the leaving gas", "is": "a molecule of C₂H₇N", "lengths_Å": {"H79–N111": 1.01}, "bonded_neighbours_Å": {"H79": "N111 1.01", "N111": "H79 1.01, C110 1.45, C112 1.45"}, "loewdin_charges_e": {"H79": 0.31, "N111": -0.41, "mean of all atoms": 0.04}, "homo_lumo_gap_eV": {"r²SCAN+rVV10": 5.15, "HSE06-D3(BJ)": 5.61}}]}, "structures": {"about": "Positions in Å of the reacting groups and the atoms that hold them, with the vacuum along +z. The slab is periodic in its plane, so two bonded atoms may be printed a cell apart. The minima and saddles are r²SCAN+rVV10's.", "the surface before the step": "Si42 6.87 9.44 13.72; Si47 9.59 12.15 13.72; Si54 10.36 8.66 14.94; Si55 8.66 10.36 14.94; H79 8.28 10.74 16.34", "the surface after the step": "Si42 6.90 9.48 13.77; Si47 9.59 12.13 13.75; Si54 10.34 8.66 14.93; Si55 8.67 10.40 15.08; Mo81 8.32 10.82 17.64; C82 11.93 9.14 18.67; C83 11.00 10.23 19.21; C84 11.74 11.57 19.24; C85 10.52 9.85 20.62; N86 9.83 10.31 18.36; H87 12.28 9.39 17.67; H88 11.41 8.18 18.62; H89 12.80 9.04 19.33; H90 11.11 12.34 19.68; H91 12.65 11.48 19.83; H92 12.00 11.87 18.22; H93 10.01 8.89 20.60; H94 9.83 10.60 21.00; H95 11.38 9.78 21.29; C96 8.11 13.35 20.24; C97 7.99 13.71 18.76; C98 6.72 14.55 18.54; C99 9.21 14.51 18.30; N100 7.89 12.48 18.00; H101 7.24 12.77 20.56; H102 9.01 12.76 20.42; H103 8.16 14.26 20.85; H104 6.64 14.84 17.49; H105 5.83 13.98 18.80; H106 6.76 15.45 19.15; H107 10.13 13.95 18.50; H108 9.26 15.46 18.83; H109 9.16 14.71 17.23; C119 7.12 8.31 18.79; N120 6.89 9.64 18.23; C121 5.53 10.09 18.46; H122 6.96 8.32 19.88; H123 8.13 7.98 18.58; H124 6.42 7.59 18.35; H125 5.38 11.08 18.03; H126 5.30 10.13 19.53; H127 4.82 9.40 17.98"}, "run_times": ["search for the step's paths with the learned potential PET-MAD and D3(BJ), 2 runs (127 atoms): 5,097 to 6,137 s each on 16 vCPUs (AMD EPYC).", "first guesses at the step's saddles with the learned potential PET-MAD and D3(BJ), 2 runs (127 atoms): 411 to 710 s each on 16 vCPUs (AMD EPYC, Intel Xeon).", "searches for saddles and their ends with a learned potential, and not DFT, 6 runs (127 atoms): 5 to 211 s each on one shared H100.", "turning groups about their bonds, with no energies, 2 runs: 2 to 3 s each on 4 vCPUs (AMD EPYC).", "relaxations with a learned potential, and not DFT, 3 runs (117 to 127 atoms): 13 to 32 s each on one shared H100.", "checks of the proposed structures with the learned potential PET-MAD and D3(BJ), 3 runs (127 atoms): 71 to 399 s each on 8 vCPUs (AMD EPYC, Intel Xeon).", "r²SCAN+rVV10 relaxation in our DFT code, with the learned potential PET-MAD choosing the steps, 13 runs (80 to 127 atoms): 45 to 236 s each on 16 vCPUs (AMD EPYC, Intel Xeon, Intel Xeon 6975P-C).", "r²SCAN+rVV10 single point in our DFT code, with a search for lower electronic states, 13 runs (80 to 127 atoms): 51 to 592 s each on 16 vCPUs (AMD EPYC, Intel Xeon, Intel Xeon 6975P-C, Intel Xeon Platinum 8488C).", "r²SCAN+rVV10 relaxation of a molecule in our DFT code, with the learned potential PET-MAD choosing the steps (47 atoms): 69 s on 16 vCPUs (Intel Xeon).", "r²SCAN+rVV10 single point of a molecule in our DFT code, with a search for lower electronic states (47 atoms): 87 s on 16 vCPUs (AMD EPYC).", "r²SCAN+rVV10 search for saddles and their ends in our DFT code, with the learned potential PET-MAD choosing the steps, 2 runs (127 atoms): 8,808 to 24,293 s each on 16 vCPUs (AMD EPYC, Intel Xeon).", "search for the lowest product with the learned potential PET-MAD and D3(BJ) (127 atoms): 566 s on 16 vCPUs (AMD EPYC).", "r²SCAN+rVV10 relaxation of a molecule in our DFT code, with the learned potential PET-MAD choosing the steps, 2 runs (10 atoms): 27 to 37 s each on 8 vCPUs (AMD EPYC, Intel Xeon).", "r²SCAN+rVV10 single point of a molecule in our DFT code, with a search for lower electronic states, 2 runs (10 atoms): 24 to 43 s each on 8 vCPUs (AMD EPYC, Intel Xeon).", "rev-vdW-DF2 single point of a molecule in our DFT code, with a search for lower electronic states (47 atoms): 23 s on 16 vCPUs (AMD EPYC).", "RPBE single point of a molecule in our DFT code, with a search for lower electronic states (47 atoms): 26 s on 16 vCPUs (Intel Xeon).", "HSE06-D3(BJ) single point of a molecule in our DFT code, with a search for lower electronic states (47 atoms): 11 s on one H200.", "ωB97M-V single point of a molecule in our DFT code, with a search for lower electronic states (47 atoms): 20 s on one H200.", "rev-vdW-DF2 single point of a molecule in our DFT code, with a search for lower electronic states (10 atoms): 24 s on 8 vCPUs (AMD EPYC).", "RPBE single point of a molecule in our DFT code, with a search for lower electronic states (10 atoms): 21 s on 8 vCPUs (AMD EPYC).", "HSE06-D3(BJ) single point of a molecule in our DFT code, with a search for lower electronic states (10 atoms): 24 s on 8 vCPUs (AMD EPYC).", "ωB97M-V single point of a molecule in our DFT code, with a search for lower electronic states (10 atoms): 56 s on 8 vCPUs (AMD EPYC).", "rev-vdW-DF2 single point in our DFT code, with a search for lower electronic states, 4 runs (80 to 127 atoms): 82 to 155 s each on 16 vCPUs (AMD EPYC, Intel Xeon, Intel Xeon Platinum 8375C).", "RPBE single point in our DFT code, with a search for lower electronic states, 4 runs (80 to 127 atoms): 45 to 84 s each on 16 vCPUs (AMD EPYC, Intel Xeon, Intel Xeon 6975P-C).", "HSE06-D3(BJ) single point in our DFT code, with a search for lower electronic states, 3 runs (80 to 127 atoms): 232 to 473 s each on 16 vCPUs (AMD EPYC).", "ωB97M-V single point in our DFT code, with a search for lower electronic states, 3 runs (80 to 127 atoms): 1,717 to 3,955 s each on 16 vCPUs (AMD EPYC, Intel Xeon 6975P-C).", "r²SCAN+rVV10 force constants by finite differences in our DFT code, 5 runs (47 to 127 atoms): 417 to 2,353 s each on 16 vCPUs (AMD EPYC, Intel Xeon, Intel Xeon 6975P-C).", "r²SCAN+rVV10 force constants by finite differences in our DFT code (10 atoms): 257 s on 8 vCPUs (AMD EPYC).", "HSE06-D3(BJ) single point in our DFT code, with a search for lower electronic states (127 atoms): 18 s on one H100.", "ωB97M-V single point in our DFT code, with a search for lower electronic states (127 atoms): 51 s on one H100."]}